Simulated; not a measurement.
{"formula": "RbTbIn2I6", "space_group": "R3", "property": "band gap", "method": {"name": "HSE06, without phonons or spin–orbit coupling", "program": "our DFT code", "known_error": "In our tests on six semiconductors with 4f electrons in the core, HSE06's gap was narrower than the measured one, mostly an edge of absorption, by 0.35 eV on average and by up to 0.6."}, "notes": ["Spin–orbit coupling, which is left out, may narrow this gap.", "In our tests on 207 iodides, it took 0.2 eV off the gap in the median, and up to 0.5.", "HSE06's band edges were sought on its k-mesh, at points where the ground state's bands lie at or near their edges, and where its own levels pointed to a narrower gap. So a place that symmetry doesn't fix is usually taken from those bands, and is only rough.", "Real 4f levels can lie within the gap, and absorb light below it.", "The gap with spin–orbit coupling isn't calculated, since our PAW files with 4f electrons in the core are only scalar-relativistic.", "Coordinates of k are in the reciprocal axes of the conventional cell.", "The remaining notes are on the crystal's structure and ground state.", "Tb is calculated as trivalent, with its 4f electrons held in the core, so their moment and levels are left out. Its PAW file is pslibrary's, regenerated with an added f projector that was set by agreement with VASP."], "caution": "The crystal's structure or ground state is in some doubt; see the notes after the results.", "values": {"band_gap_eV": 3.1, "gap_type": "indirect", "valence_top_at": "Γ", "conduction_bottom_at": "zone-boundary point k = (0.5, 0, 0.5)", "least_direct_gap_eV": 3.18, "least_direct_gap_at": "near k = (0, 0, 0.2)", "band_gap_with_spin_orbit_eV": null}, "structure": {"cell": {"a": 8.631, "c": 21.323}, "sites": [["Rb", "3a", 0, 0, 0], ["Tb", "3a", 0, 0, 0.4821], ["In", "3a", 0, 0, 0.2785], ["In", "3a", 0, 0, 0.7996], ["I", "9b", 0.0238, 0.7349, 0.3928], ["I", "9b", 0.0368, 0.3086, 0.5601]], "relaxed_in": "r²SCAN+rVV10", "starting_structure": "a calculated one from the Alexandria database"}, "ground_state": {"method": "r²SCAN+rVV10", "program": "our DFT code", "energy_above_hull_meV_per_atom": 63, "band_gap_eV": 2.65, "magnetic_order_without_4f_moments": "none"}, "notes_on_the_results": {"notes": ["The remaining notes are on the crystal's structure and ground state.", "The crystal's relaxation moved far from the starting structure."]}, "run_times": {"this_property": ["Our DFT code, HSE06 single point with band energies (10 atoms, 3×3×3 k-mesh, bands at 4 k-points): 89 s on 16 vCPUs (AMD EPYC)."]}}